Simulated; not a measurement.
{"formula": "La2CuPtO6", "space_group": "C2/m", "property": "band gap", "method": {"name": "HSE06, without phonons or spin–orbit coupling, but for the values that name the coupling", "program": "dft", "known_error": "In our tests on nine magnetic oxides of copper, HSE06's gap was always wider than the measured one, by 1.4 eV on average."}, "notes": ["Whether the gap is direct is judged in the zone of the magnetic cell, which is twice as large as the crystal's primitive cell and folds its bands.", "Excitations within a partly filled d shell can absorb light far below this gap.", "That is with the moments along c, and is only an estimate, since a magnet's band edges may be other states in the two methods.", "The remaining notes are on the crystal's structure and ground state.", "r²SCAN binds monovalent Cu in oxides too weakly against divalent Cu and the metal, by about 0.1 eV for each Cu atom in our test against measurement. So it makes Cu₂O unstable against CuO and Cu, though the real one is stable.", "r²SCAN can choose the wrong magnetic order, or give one to a crystal that really has none."], "values": {"band_gap_eV": 2.84, "gap_type": "indirect", "least_direct_gap_eV": 2.95, "band_gap_with_spin_orbit_eV": 2.81, "sizes_of_the_largest_moments_within_atomic_spheres_μB": {"Cu": 0.74}}, "structure": {"cell": {"a": 9.973, "b": 5.401, "c": 5.534, "beta": 122.23}, "sites": [["La", "4i", 0.2525, 0, 0.7655], ["Cu", "2a", 0, 0, 0], ["Pt", "2d", 0, 0.5, 0.5], ["O", "4i", 0.2644, 0, 0.3511], ["O", "8j", 0.0581, 0.2491, 0.813]], "relaxed_in": "r²SCAN", "starting_structure": "a calculated one from the Alexandria database"}, "ground_state": {"method": "r²SCAN", "program": "dft", "energy_above_hull_meV_per_atom": 15, "band_gap_eV": 0.93, "band_gap_with_spin_orbit_eV": 0.9, "magnetic_order": "antiferromagnetic"}, "notes_on_the_results": {"notes": ["The gap with spin–orbit coupling is HSE06's, less the 0.03 eV that the coupling takes from the gap in r²SCAN on this structure.", "The remaining notes are on the crystal's structure and ground state.", "The crystal lies 15 meV per atom above another structure of this formula, one built by analogy with a form of La₂CuSnO₆, in space group P2_1/m."]}, "run_times": {"this_property": ["HSE06 single point with band energies (20 atoms, 30 k-points, bands at 8 k-points, spin-polarised): 52 s on 16 vCPUs (AMD EPYC)."]}}